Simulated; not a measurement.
{"formula": "CaPtSi3", "space_group": "I4mm", "property": "surface energy and work function", "of": {"face": "(1 0 0)", "termination": "CaPtSi3, with CaPtSi3 at 2.11 Å beneath it as cut"}, "method": {"name": "r²SCAN on a slab", "program": "dft", "known_error": "In our r²SCAN tests, work functions were 0.2 eV too low on average and up to 0.7 (37 faces of 16 crystals), and five elements' mean surface energies within 21% of measurement; compounds' are untested."}, "notes": ["The surface stress is rough: in our test on one face of a metal, it went from 0.8 to 1.9 N/m with the mesh and the thickness.", "The cut breaks 19.2 Ca–Si (3.14 to 3.31 Å), 9.6 Ca–Pt (3.30 Å), 4.8 Pt–Si (2.41 Å) and 4.8 Si–Si (2.53 Å) bonds per nm², for the two new faces together.", "The slab is bare and stoichiometric. A learned potential (PET-OMat) chose its cut and starting positions, from which r²SCAN relaxed it. A reconstruction may have been missed, and no other thickness was tried.", "The values leave out spin–orbit coupling."], "values": {"surface_energy_J_per_m2": 0.99, "work_function_eV": 4.13, "tensile_surface_stress_averaged_over_directions_N_per_m": 1.5, "outer_atoms_move_out_from_slab_middle_A": {"Ca": -0.13, "Si": {"least": -0.14, "greatest": 0.11}, "Pt": -0.17}}, "structure": {"cell": {"a": 4.224, "c": 9.851}, "sites": [["Ca", "2a", 0, 0, 0], ["Pt", "2a", 0, 0, 0.358], ["Si", "2a", 0, 0, 0.5994], ["Si", "4b", 0, 0.5, 0.2407]], "relaxed_in": "r²SCAN", "starting_structure": "a calculated one from the Materials Project", "slab": {"atoms": 30, "thickness_A": 12.7, "surface_cell": {"a": 4.22, "b": 9.85, "gamma": 90.0}}}, "ground_state": {"method": "r²SCAN", "program": "dft", "energy_above_hull_meV_per_atom": 12, "magnetic_order": "none"}, "run_times": {"this_property": ["The learned potential PET-OMat, first guess at the structure, which DFT may not use (5 atoms): 11 s on 4 vCPUs (AMD EPYC).", "The learned potential PET-OMat, screening and relaxations of candidate slabs, 3 runs (at most 112 atoms): from 37 s (1 face) to 3.0 min (12 faces) on 16 vCPUs, summing to 4.3 min.", "r²SCAN relaxation in a fixed cell (30 atoms, 36 k-points, cell with vacuum, 5 steps): 3.4 min on 4 vCPUs (Intel Xeon Platinum 8259CL).", "r²SCAN relaxation in a fixed cell, 4 runs (cell with vacuum): from 9 s (15 atoms, 81 k-points, 5 steps) to 87 s (40 atoms, 35 k-points, 5 steps) on 16 vCPUs (AMD EPYC), summing to 2.6 min.", "r²SCAN single point, 6 runs: from 34 s (5 atoms, 2,873 k-points) to 3.1 min (10 atoms, 1,190 k-points) on 4 vCPUs, summing to 9.7 min.", "r²SCAN single point, 4 runs: from 21 s (20 atoms, 169 k-points, cell with vacuum) to 1.7 min (40 atoms, 70 k-points, cell with vacuum) on 16 vCPUs (AMD EPYC), summing to 3.1 min.", "Together these used 3.6 vCPU-hours.", "These runs were for 5 cuts of its faces together."]}}